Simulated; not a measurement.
{"formula": "TiGa3", "space_group": "I4/mmm", "property": "surface energy and work function", "of": {"face": "(0 0 1)", "terminations": ["TiGa, with 2 Ga at 2.18 Å beneath it as cut", "2 Ga, with TiGa at 2.18 Å beneath it as cut"]}, "method": {"name": "r²SCAN on a slab", "program": "dft", "known_error": "In our r²SCAN tests, work functions were 0.2 eV too low on average and up to 0.7 (37 faces of 16 crystals), and five elements' mean surface energies within 21% of measurement; compounds' are untested."}, "notes": ["The surface stress is rough: in our test on one face of a metal, it went from 0.8 to 1.9 N/m with the mesh and the thickness.", "The cut breaks 28.3 Ga–Ga (2.88 Å) and 28.3 Ti–Ga (2.88 Å) bonds per nm², for the two new faces together.", "The slab's two sides differ, so its energy and stress are their means, and any pair of numbers is in the order of the terminations.", "The slab is bare and stoichiometric. A learned potential (PET-OMat) chose its cut and starting positions, from which r²SCAN relaxed it, with its middle held. A reconstruction may have been missed, and no other thickness was tried."], "values": {"mean_surface_energy_J_per_m2": 1.55, "work_function_eV": [4.26, 4.56], "mean_tensile_surface_stress_averaged_over_directions_N_per_m": 1.4, "outer_atoms_move_out_from_slab_middle_A": [{"Ga": 0.28, "Ti": -0.07}, {"Ga": -0.03}]}, "structure": {"cell": {"a": 3.761, "c": 8.733}, "sites": [["Ti", "2a", 0, 0, 0], ["Ga", "2b", 0, 0, 0.5], ["Ga", "4d", 0, 0.5, 0.25]], "relaxed_in": "r²SCAN", "starting_structure": "a measured one from the Crystallography Open Database", "slab": {"atoms": 16, "thickness_A": 17.5, "surface_cell": {"a": 3.76, "b": 3.76, "gamma": 90.0}}}, "ground_state": {"method": "r²SCAN", "program": "dft", "energy_above_hull_meV_per_atom": 0, "magnetic_order": "none"}, "run_times": {"this_property": ["The learned potential PET-OMat, first guess at the structure, which DFT may not use (4 atoms): 8 s on 4 vCPUs (Intel Xeon).", "The learned potential PET-OMat, screening and relaxations of candidate slabs, 3 runs (at most 112 atoms): from 39 s (1 face) to 1.9 min (12 faces) on 16 vCPUs (AMD EPYC), summing to 3.3 min.", "r²SCAN relaxation in a fixed cell, 3 runs (cell with vacuum, 5 steps): from 21 s (28 atoms, 56 k-points) to 61 s (40 atoms, 40 k-points) on 16 vCPUs, summing to 2.2 min.", "r²SCAN relaxation in a fixed cell (16 atoms, 100 k-points, cell with vacuum, 4 steps): 59 s on 4 vCPUs (Intel Xeon Platinum 8488C).", "r²SCAN single point, 2 runs (cell with vacuum): 3 s (28 atoms, 121 k-points) and 5 s (40 atoms, 88 k-points) on one H100 GPU.", "r²SCAN single point, 5 runs: from 21 s (4 atoms, 15×15×15 k-mesh) to 85 s (4 atoms, 3,509 k-points) on 4 vCPUs, summing to 4.1 min.", "r²SCAN single point (20 atoms, 225 k-points, cell with vacuum): 52 s on 16 vCPUs (AMD EPYC).", "Together these used 2.1 vCPU-hours and 8 s of an H100.", "These runs were for 4 cuts of its faces together."]}}